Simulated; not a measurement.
{"series": "Permittivity and gap: perovskite SrSnO₃, as a (111) film under biaxial strain", "what_changes": "the strain", "about": "These values are gathered from the members' own records, and the series may have further members that aren't given here. A pair of members is compared in the methods that have both. The methods disagree on it if two put it in opposite orders, each by more than any stated margin, and it's otherwise too close to tell if one is within that margin. Signs are counted likewise. A percentage is null where the mean size is within the margin. Agreement between methods doesn't show that they're right.", "quantities": [{"quantity": "1000 over the static permittivity normal to the film", "methods_and_checks": ["DFT in VASP at 0 K, in small ordered cells, from structures that the learned potential PET-MAD proposed. Each functional has its own relaxations. A ferroelectric cell's permittivity is that of one frozen domain. So a dopant or strain that makes it more polar can lower it here, and yet raise it at room temperature, by bringing the Curie point nearer. No such permittivity has a check against measurements. Of the checks against measurements that bear on such cells, r²SCAN+rVV10 passed 2 and missed 1, as the members' records say."], "members": [{"member": "−2%", "r²SCAN+rVV10": 63.1, "PBEsol": 59.8, "LDA": 63.7}, {"member": "0%", "r²SCAN+rVV10": 59.5, "PBEsol": 56.1, "LDA": 60.0}, {"member": "+2%", "r²SCAN+rVV10": 64.9, "PBEsol": 60.1, "LDA": 64.4}], "agreement": {"margin": 0.6, "all methods": {"on_each_member's_sign": {"agree": 3, "disagree": 0}, "on_each_pair's_order": {"agree": 2, "disagree": 0, "too_close_to_tell": 1}}, "PBEsol against r²SCAN+rVV10": {"on_each_member's_sign": {"agree": 3, "disagree": 0}, "on_each_pair's_order": {"agree": 2, "disagree": 0, "too_close_to_tell": 1}, "mean_difference": -3.83, "mean_absolute_difference_as_percent_of_the_mean_size": 6.1, "mean_absolute_difference_in_changes_between_members_as_percent_of_their_mean_size": 27.8}, "LDA against r²SCAN+rVV10": {"on_each_member's_sign": {"agree": 3, "disagree": 0}, "on_each_pair's_order": {"agree": 3, "disagree": 0}, "mean_difference": 0.2, "mean_absolute_difference_as_percent_of_the_mean_size": 0.9, "mean_absolute_difference_in_changes_between_members_as_percent_of_their_mean_size": 20.4}}}, {"quantity": "1000 over the mean static permittivity", "methods_and_checks": ["DFT in VASP at 0 K, in small ordered cells, from structures that the learned potential PET-MAD proposed. Each functional has its own relaxations. A ferroelectric cell's permittivity is that of one frozen domain. So a dopant or strain that makes it more polar can lower it here, and yet raise it at room temperature, by bringing the Curie point nearer. No such permittivity has a check against measurements. Of the checks against measurements that bear on such cells, r²SCAN+rVV10 passed 2 and missed 1, as the members' records say."], "members": [{"member": "−2%", "r²SCAN+rVV10": 68.5, "PBEsol": 64.4, "LDA": 68.2}, {"member": "0%", "r²SCAN+rVV10": 62.4, "PBEsol": 58.1, "LDA": 62.1}, {"member": "+2%", "r²SCAN+rVV10": 58.5, "PBEsol": 55.0, "LDA": 59.1}], "agreement": {"margin": 0.6, "all methods": {"on_each_member's_sign": {"agree": 3, "disagree": 0}, "on_each_pair's_order": {"agree": 3, "disagree": 0}}, "PBEsol against r²SCAN+rVV10": {"on_each_member's_sign": {"agree": 3, "disagree": 0}, "on_each_pair's_order": {"agree": 3, "disagree": 0}, "mean_difference": -3.97, "mean_absolute_difference_as_percent_of_the_mean_size": 6.3, "mean_absolute_difference_in_changes_between_members_as_percent_of_their_mean_size": 8.0}, "LDA against r²SCAN+rVV10": {"on_each_member's_sign": {"agree": 3, "disagree": 0}, "on_each_pair's_order": {"agree": 3, "disagree": 0}, "mean_difference": 0.0, "mean_absolute_difference_as_percent_of_the_mean_size": 0.6, "mean_absolute_difference_in_changes_between_members_as_percent_of_their_mean_size": 9.0}}}, {"quantity": "the permittivity between fields of ±1 MV/cm normal to the film", "methods_and_checks": ["DFT in VASP at 0 K, in small ordered cells, from structures that the learned potential PET-MAD proposed. Each functional has its own relaxations. For such cells it has no check against measurements."], "members": [{"member": "−2%", "r²SCAN+rVV10": 15.9, "PBEsol": 16.7, "LDA": 15.7}, {"member": "0%", "r²SCAN+rVV10": 16.9, "PBEsol": 17.8, "LDA": 16.6}, {"member": "+2%", "r²SCAN+rVV10": 15.5, "PBEsol": 16.6, "LDA": 15.5}], "agreement": {"margin": 0.5, "all methods": {"on_each_member's_sign": {"agree": 3, "disagree": 0}, "on_each_pair's_order": {"agree": 2, "disagree": 0, "too_close_to_tell": 1}}, "PBEsol against r²SCAN+rVV10": {"on_each_member's_sign": {"agree": 3, "disagree": 0}, "on_each_pair's_order": {"agree": 2, "disagree": 0, "too_close_to_tell": 1}, "mean_difference": 0.933, "mean_absolute_difference_as_percent_of_the_mean_size": 5.8, "mean_absolute_difference_in_changes_between_members_as_percent_of_their_mean_size": 21.4}, "LDA against r²SCAN+rVV10": {"on_each_member's_sign": {"agree": 3, "disagree": 0}, "on_each_pair's_order": {"agree": 2, "disagree": 0, "too_close_to_tell": 1}, "mean_difference": -0.167, "mean_absolute_difference_as_percent_of_the_mean_size": 1.0, "mean_absolute_difference_in_changes_between_members_as_percent_of_their_mean_size": 21.4}}}, {"quantity": "the gap, in eV", "methods_and_checks": ["DFT in VASP at 0 K, in small ordered cells, from structures that the learned potential PET-MAD proposed. Each functional has its own relaxations, but for the hybrids and any G₀W₀, which are on the r²SCAN+rVV10 structures. Of the checks against measurements that bear on such cells, HSE06 passed 1 and missed none, as the members' records say."], "members": [{"member": "−2%", "r²SCAN+rVV10": 2.91, "PBEsol": 2.2, "LDA": 2.46, "HSE06": 3.89, "dielectric-dependent hybrid": 4.45}, {"member": "0%", "r²SCAN+rVV10": 2.67, "PBEsol": 2.0, "LDA": 2.26, "HSE06": 3.63, "dielectric-dependent hybrid": 4.14}, {"member": "+2%", "r²SCAN+rVV10": 2.38, "PBEsol": 1.78, "LDA": 2.02, "HSE06": 3.31, "dielectric-dependent hybrid": 3.76}], "agreement": {"margin": 0.02, "all methods": {"on_each_member's_sign": {"agree": 3, "disagree": 0}, "on_each_pair's_order": {"agree": 3, "disagree": 0}}, "PBEsol against r²SCAN+rVV10": {"on_each_member's_sign": {"agree": 3, "disagree": 0}, "on_each_pair's_order": {"agree": 3, "disagree": 0}, "mean_difference": -0.66, "mean_absolute_difference_as_percent_of_the_mean_size": 24.9, "mean_absolute_difference_in_changes_between_members_as_percent_of_their_mean_size": 20.8}, "LDA against r²SCAN+rVV10": {"on_each_member's_sign": {"agree": 3, "disagree": 0}, "on_each_pair's_order": {"agree": 3, "disagree": 0}, "mean_difference": -0.407, "mean_absolute_difference_as_percent_of_the_mean_size": 15.3, "mean_absolute_difference_in_changes_between_members_as_percent_of_their_mean_size": 17.0}, "HSE06 against r²SCAN+rVV10": {"on_each_member's_sign": {"agree": 3, "disagree": 0}, "on_each_pair's_order": {"agree": 3, "disagree": 0}, "mean_difference": 0.957, "mean_absolute_difference_as_percent_of_the_mean_size": 36.1, "mean_absolute_difference_in_changes_between_members_as_percent_of_their_mean_size": 9.4}, "dielectric-dependent hybrid against r²SCAN+rVV10": {"on_each_member's_sign": {"agree": 3, "disagree": 0}, "on_each_pair's_order": {"agree": 3, "disagree": 0}, "mean_difference": 1.46, "mean_absolute_difference_as_percent_of_the_mean_size": 55.2, "mean_absolute_difference_in_changes_between_members_as_percent_of_their_mean_size": 30.2}}}]}